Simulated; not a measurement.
{"material": "amorphous SiO₂/largely crystalline HfO₂ with an oxide layer of 50% C and 50% Gd", "family": "dipole layers between amorphous silica and largely crystalline hafnia", "design": {"dopant": "Gd", "codopant": "C", "share": 50}, "added_cations_1e14_per_cm2": {"C": 3.63, "Gd": 3.63}, "method": "Learned potentials made this structure. NEP89 quenched the two films, and PET-MAD relaxed them, and then, with every mass set to 25 u, melted the middle of the stack at 5000 K, held it at 3200 K for 4.5 ps, cooled it to 1400 K in 9 ps and then to 100 K, and relaxed it. r²SCAN in VASP at 420 eV (PAW, Γ point, dipole correction) then relaxed it for up to 12 steps, towards 0.12 eV/Å. Atoms tagged 0 stayed where the potentials put them, and those tagged 2 moved as one body. A threshold shift is the vacuum step of a blank, which is the same stack with a layer of HfO₂, less this stack's. The learned potential is poor for open 4f shells, so it melted Y in place of Gd, and only the DFT relaxation tells the two apart. There Gd is trivalent, with its 4f electrons held in the core, so their levels are left out of the gap. In trials with C alone, no chain of bonds joined the silica to the hafnia in 12 of 16 cells. The shift of such a cell is that of two separate faces with the oxide between them, and not of a bonded gate stack. About half of the carbon was free CO₂. Our DFT code has no PAW file of Eu, Gd or Yb with 4f in the core, so VASP calculated these cells. The undoped ones are our DFT code's.", "check_against_measurements": "This method missed its check: for six elements, differences between mean shifts were 0.32 V off, where 0.25 was allowed and predicting no change gives 0.44. That supports a large change's direction, and not its size. The other quantities are unchecked. No measured shift was compared for C. Measured with Gd alone, in other stacks: about −0.35 V from a cap of unknown dose, though +0.11 V without the gate's silicon overlayer (Caraveo-Frescas et al., Applied Physics Letters, 2012).", "limits": "There is no silicon channel, gate metal or fixed charge, and the layer was put at the interface by hand. The potentials have no explicit long-range electrostatics. PET-MAD's energies favour large dipoles more than r²SCAN's do, so it probably exaggerates differences between layers. The slab's free faces can set its gap. The melt's height is fixed by an assumed volume for each oxide, which the added thickness mostly repeats.", "note": "This is one small glass. Its step scatters from glass to glass by 0.6 to 1.2 V, depending on the layer, so only the mean of many is a prediction. A state's shares are of its weight inside VASP's PAW spheres, and another division would give other shares.", "zero_of_the_shifts": "The blank only adds HfO₂ to HfO₂, which should shift nothing, yet its vacuum step lies 0.26 ± 0.05 V from that of the stack with no layer, for an unknown cause. So the zero of these shifts is unsure by about that much, and those from the blank were mostly more negative than the measured ones.", "threshold_shift_of_all_cells_V": {"mean": -0.53, "standard_error": 0.09, "cells": 125, "mean_from_the_stack_with_no_layer": -0.276}, "r2SCAN": {"vacuum_step_hafnia_less_silica_eV": -1.272, "slab_gap_eV": 4.281, "highest_filled_state_shares": {"O": 0.93, "Si": 0.02, "Hf": 0.0, "Gd": 0.05, "C": 0.0}, "lowest_empty_state_shares": {"O": 0.15, "Si": 0.0, "Hf": 0.85, "Gd": 0.01, "C": 0.0}, "threshold_shift_V": -0.651, "largest_force_left_eV_per_angstrom": 0.261, "dopants": {"C": {"effective_coordination_number": 2.23, "oxygen_bond_angstrom": 1.199, "share_of_its_oxygens_on_Si": 0.0, "share_of_its_oxygens_on_Hf": 0.11}, "Gd": {"effective_coordination_number": 5.24, "oxygen_bond_angstrom": 2.283, "share_of_its_oxygens_on_Si": 0.11, "share_of_its_oxygens_on_Hf": 0.68}}, "Si_O_Si_bridges": 47, "oxygens_on_one_Si": 2, "O_O_bonds": 0}, "structure_from_the_learned_potentials": {"cell_angstrom": [10.5, 10.5, 30.0], "elements": "O O O O O Si O Si O O O O Si O Si O Si O Si O O O O Si O Si Si Si O Si O O O Si O Si Si O Si Si O O Si O O Si O Si O O O O O O O Si Si O O O O Si O O O O O O Si O O Si O O O O Hf O Hf Hf Hf Hf O O O O O O O Hf O O O O O O Hf O Hf Hf O O O O O O Hf O O O O Hf O Hf O O O Hf O Hf O O O O Hf O O O O O Hf Hf Hf O O Hf Hf O O Hf O Hf Hf Hf O Gd C O Gd C O C Gd O O C O O O O O O O Gd O O", "tags": "1110100010101001100111111110100100011111110100100011001110100000010000101121112222212122212111212212111121221121212122222211221222121111121121121111111111111111111111", "positions_angstrom": [[3.787, 2.084, 10.143], [2.526, 7.753, 10.085], [5.781, 5.866, 11.744], [7.817, 4.798, 8.152], [0.139, 4.405, 12.326], [1.522, 1.25, 6.401], [5.402, 3.393, 7.895], [4.64, 0.647, 6.532], [5.945, 10.165, 13.211], [2.52, 8.545, 5.581], [4.168, 4.764, 9.907], [1.077, 5.396, 6.882], [4.311, 0.662, 9.543], [9.558, 6.74, 8.113], [8.636, 4.002, 6.996], [9.655, 0.901, 9.69], [3.037, 7.705, 11.635], [3.071, 0.876, 6.287], [10.462, 2.067, 8.755], [4.325, 8.661, 11.837], [2.042, 8.305, 12.712], [7.534, 6.69, 9.968], [3.84, 0.905, 12.485], [9.786, 5.694, 11.827], [10.035, 1.837, 12.077], [0.464, 8.571, 12.898], [4.848, 10.177, 12.058], [1.106, 8.886, 6.298], [8.242, 5.641, 12.32], [4.436, 5.568, 5.9], [0.708, 10.421, 5.838], [0.572, 3.015, 9.948], [4.964, 9.688, 5.899], [10.241, 6.297, 6.694], [1.336, 2.779, 5.796], [7.44, 9.52, 13.068], [4.413, 5.091, 11.465], [8.185, 10.492, 11.96], [3.516, 2.318, 11.743], [9.605, 0.449, 11.32], [3.277, 6.128, 11.966], [9.707, 5.392, 10.215], [2.011, 4.146, 6.428], [0.09, 9.718, 11.752], [1.316, 8.785, 7.925], [4.153, 4.334, 8.38], [2.007, 2.677, 12.11], [5.995, 3.208, 6.371], [0.04, 7.7, 5.916], [4.352, 5.691, 7.521], [10.324, 7.13, 12.349], [7.951, 9.448, 14.578], [7.597, 3.036, 6.265], [9.241, 5.176, 6.026], [2.994, 10.222, 9.471], [0.531, 3.011, 11.574], [7.183, 6.632, 11.576], [9.753, 3.099, 7.737], [7.249, 8.066, 12.308], [5.626, 4.54, 5.506], [3.855, 8.33, 7.82], [4.02, 8.399, 6.19], [4.667, 7.1, 5.454], [5.421, 1.825, 5.767], [1.115, 1.322, 7.946], [5.406, 0.102, 10.587], [2.792, 3.655, 7.781], [5.012, 0.698, 8.117], [2.661, 8.774, 8.842], [3.067, 4.83, 5.386], [4.373, 3.636, 12.22], [8.626, 5.834, 9.082], [2.245, 0.211, 20.955], [2.227, 2.906, 20.669], [2.257, 1.971, 24.613], [2.205, 0.34, 17.159], [4.015, 9.359, 20.581], [3.821, 7.791, 15.754], [7.507, 8.368, 24.186], [2.255, 5.782, 23.09], [0.507, 8.37, 24.188], [0.507, 3.118, 24.188], [7.507, 6.895, 22.798], [7.556, 0.138, 18.99], [0.506, 9.62, 22.603], [9.067, 8.201, 20.652], [0.507, 1.647, 22.798], [5.758, 7.223, 24.612], [0.507, 4.37, 22.605], [5.701, 6.733, 19.428], [9.255, 9.662, 24.559], [5.699, 8.169, 20.894], [0.618, 2.574, 18.632], [5.753, 5.455, 20.966], [9.256, 1.971, 24.612], [9.34, 2.934, 20.502], [4.007, 8.368, 24.189], [7.506, 1.646, 22.798], [5.904, 1.369, 19.01], [5.756, 5.782, 23.09], [0.471, 7.622, 19.246], [0.488, 10.459, 19.06], [4.021, 5.473, 18.952], [4.113, 8.056, 18.846], [2.256, 7.222, 24.614], [7.175, 8.087, 18.854], [5.756, 0.533, 23.087], [9.256, 7.221, 24.613], [5.8, 0.284, 20.887], [2.26, 5.514, 20.946], [4.004, 4.368, 22.607], [0.444, 9.203, 20.584], [7.506, 9.619, 22.602], [2.309, 6.791, 19.281], [4.005, 9.618, 22.605], [0.544, 3.467, 15.611], [2.254, 9.663, 24.562], [2.256, 0.533, 23.088], [0.507, 6.896, 22.799], [9.257, 0.534, 23.087], [5.756, 1.972, 24.613], [5.756, 4.414, 24.564], [4.028, 0.235, 19.103], [9.342, 5.462, 20.685], [7.506, 3.118, 24.188], [4.007, 1.646, 22.799], [1.124, 5.14, 18.683], [4.006, 6.895, 22.802], [7.504, 4.369, 22.605], [2.254, 4.413, 24.565], [7.586, 4.06, 20.32], [9.257, 5.782, 23.089], [7.418, 9.38, 20.551], [3.599, 2.787, 18.539], [7.574, 2.623, 18.762], [2.181, 1.279, 19.168], [3.94, 4.022, 20.426], [9.256, 4.412, 24.561], [9.238, 0.232, 20.918], [9.317, 1.353, 19.041], [5.757, 9.664, 24.561], [0.537, 4.082, 20.389], [8.997, 7.025, 19.001], [4.007, 3.118, 24.189], [2.334, 8.211, 20.751], [0.408, 9.475, 16.578], [2.948, 7.078, 16.317], [5.86, 3.537, 14.841], [7.682, 9.689, 16.731], [4.758, 3.318, 15.074], [5.675, 2.98, 20.361], [7.609, 6.456, 15.677], [3.955, 9.664, 17.116], [7.411, 5.555, 18.909], [5.752, 0.376, 17.142], [9.953, 3.166, 15.306], [8.889, 2.87, 15.013], [9.261, 8.094, 17.293], [2.878, 5.812, 16.217], [0.287, 8.982, 14.44], [6.717, 7.116, 16.037], [8.468, 5.771, 15.338], [9.348, 0.528, 17.088], [2.23, 3.938, 17.28], [3.644, 3.088, 15.343], [2.084, 7.691, 17.134]]}, "structure_after_r2SCAN": {"cell_angstrom": [10.5, 10.5, 30.0], "elements": "O O O O O Si O Si O O O O Si O Si O Si O Si O O O O Si O Si Si Si O Si O O O Si O Si Si O Si Si O O Si O O Si O Si O O O O O O O Si Si O O O O Si O O O O O O Si O O Si O O O O Hf O Hf Hf Hf Hf O O O O O O O Hf O O O O O O Hf O Hf Hf O O O O O O Hf O O O O Hf O Hf O O O Hf O Hf O O O O Hf O O O O O Hf Hf Hf O O Hf Hf O O Hf O Hf Hf Hf O Gd C O Gd C O C Gd O O C O O O O O O O Gd O O", "tags": "1110100010101001100111111110100100011111110100100011001110100000010000101121112222212122212111212212111121221121212122222211221222121111121121121111111111111111111111", "positions_angstrom": [[3.765, 2.053, 10.158], [2.574, 7.7, 10.042], [5.826, 5.697, 11.727], [7.817, 4.798, 8.152], [0.098, 4.303, 12.317], [1.522, 1.25, 6.401], [5.402, 3.393, 7.895], [4.64, 0.647, 6.532], [6.001, 10.147, 13.154], [2.52, 8.545, 5.581], [4.142, 4.726, 9.914], [1.077, 5.396, 6.882], [4.31, 0.652, 9.536], [9.558, 6.74, 8.113], [8.636, 4.002, 6.996], [9.585, 0.916, 9.595], [3.096, 7.664, 11.586], [3.071, 0.876, 6.287], [10.462, 2.067, 8.755], [4.383, 8.615, 11.802], [2.076, 8.347, 12.584], [7.525, 6.649, 9.941], [3.856, 0.834, 12.482], [9.802, 5.599, 11.757], [10.02, 1.714, 12.024], [0.475, 8.505, 12.596], [4.882, 10.136, 12.022], [1.106, 8.886, 6.298], [8.282, 5.674, 12.328], [4.436, 5.568, 5.9], [0.708, 10.421, 5.838], [0.604, 2.955, 9.97], [4.964, 9.688, 5.899], [10.241, 6.297, 6.694], [1.336, 2.779, 5.796], [7.442, 9.416, 12.884], [4.41, 5.017, 11.474], [8.185, 10.396, 11.803], [3.491, 2.248, 11.758], [9.584, 0.379, 11.171], [3.32, 6.103, 11.971], [9.664, 5.249, 10.173], [2.011, 4.146, 6.428], [0.098, 9.63, 11.443], [1.316, 8.785, 7.925], [4.153, 4.334, 8.38], [1.979, 2.56, 12.161], [5.995, 3.208, 6.371], [0.04, 7.7, 5.916], [4.352, 5.691, 7.521], [10.45, 7.036, 12.064], [8.022, 9.117, 14.311], [7.597, 3.036, 6.265], [9.241, 5.176, 6.026], [2.993, 10.208, 9.49], [0.523, 2.911, 11.587], [7.162, 6.553, 11.528], [9.753, 3.099, 7.737], [7.116, 8.038, 12.086], [5.626, 4.54, 5.506], [3.855, 8.33, 7.82], [4.02, 8.399, 6.19], [4.667, 7.1, 5.454], [5.421, 1.825, 5.767], [1.115, 1.322, 7.946], [5.423, 0.088, 10.559], [2.792, 3.655, 7.781], [5.012, 0.698, 8.117], [2.661, 8.774, 8.842], [3.067, 4.83, 5.386], [4.332, 3.571, 12.232], [8.626, 5.834, 9.082], [2.127, -0.518, 20.412], [2.075, 2.199, 20.173], [2.138, 1.206, 24.046], [2.099, -0.154, 16.678], [3.898, 8.68, 20.003], [3.649, 7.072, 15.188], [7.388, 7.604, 23.619], [2.136, 5.017, 22.524], [0.387, 7.605, 23.622], [0.388, 2.353, 23.621], [7.388, 6.131, 22.231], [7.429, -0.529, 18.531], [0.387, 8.855, 22.037], [8.946, 7.512, 20.084], [0.388, 0.882, 22.232], [5.638, 6.459, 24.045], [0.388, 3.605, 22.039], [5.579, 6.05, 18.884], [9.135, 8.898, 23.993], [5.572, 7.46, 20.34], [0.427, 1.911, 18.173], [5.653, 4.739, 20.405], [9.136, 1.206, 24.045], [9.183, 2.259, 20.033], [3.888, 7.604, 23.623], [7.386, 0.881, 22.231], [5.799, 0.678, 18.519], [5.637, 5.017, 22.523], [0.348, 6.934, 18.723], [0.384, 9.799, 18.546], [3.911, 4.871, 18.432], [4.03, 7.445, 18.274], [2.137, 6.457, 24.048], [7.05, 7.399, 18.298], [5.636, -0.232, 22.521], [9.137, 6.457, 24.047], [5.668, -0.447, 20.355], [2.123, 4.8, 20.376], [3.885, 3.603, 22.04], [0.341, 8.494, 20.032], [7.387, 8.854, 22.036], [2.179, 6.103, 18.706], [3.885, 8.854, 22.038], [0.047, 2.289, 15.102], [2.135, 8.899, 23.996], [2.136, -0.232, 22.522], [0.388, 6.132, 22.232], [9.137, -0.231, 22.52], [5.637, 1.208, 24.046], [5.636, 3.649, 23.998], [3.898, -0.358, 18.584], [9.213, 4.764, 20.159], [7.387, 2.353, 23.622], [3.887, 0.881, 22.233], [0.956, 4.463, 18.146], [3.887, 6.13, 22.235], [7.385, 3.604, 22.038], [2.134, 3.648, 23.998], [7.428, 3.386, 19.787], [9.138, 5.018, 22.523], [7.286, 8.641, 20.019], [3.289, 2.252, 17.994], [7.456, 1.946, 18.279], [2.053, 0.645, 18.682], [3.755, 3.356, 19.832], [9.137, 3.647, 23.995], [9.137, -0.493, 20.398], [9.175, 0.701, 18.612], [5.638, 8.899, 23.995], [0.391, 3.386, 19.863], [8.889, 6.321, 18.471], [3.887, 2.353, 23.623], [2.238, 7.512, 20.154], [0.275, 8.968, 16.227], [2.748, 6.4, 15.775], [5.864, 3.258, 14.811], [7.536, 8.994, 16.378], [4.774, 2.883, 14.903], [5.479, 2.3, 19.751], [7.741, 5.644, 15.23], [3.811, 9.059, 16.53], [7.292, 4.871, 18.38], [5.625, -0.233, 16.66], [9.431, 2.019, 14.813], [8.338, 1.8, 14.513], [9.166, 7.418, 16.816], [2.57, 5.136, 15.671], [0.163, 8.875, 14.098], [6.836, 6.383, 15.323], [8.617, 4.881, 15.155], [9.175, -0.049, 16.689], [1.828, 3.168, 16.634], [3.674, 2.484, 15.01], [1.954, 7.072, 16.633]]}, "run_times": ["melt and quench of 2 cells with the learned potential PET-MAD, 64 runs (166 atoms): 3,452 to 7,091 s each on 4 vCPUs (AMD EPYC).", "r²SCAN relaxation in VASP, 126 runs (166 atoms): 1,033 to 8,499 s each on 16 vCPUs (AMD EPYC, Intel Xeon).", "HSE06 single point in VASP, 4 runs (166 atoms): 1,476 to 3,916 s each on 16 vCPUs (AMD EPYC)."]}